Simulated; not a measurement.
{"formula": "Gd3NiAlS7", "space_group": "P6_3", "property": "Bader charges", "method": {"name": "r²SCAN, with Bader's analysis of the density", "program": "our DFT code", "known_error": "In our tests on over 100 crystals, our DFT code's and VASP's mean charges of an element differed by 0.01 e in the median, and by about 0.3 e at most, in perchlorates, where our DFT code's match a calculation with all the electrons."}, "notes": ["Sites are numbered by element in the order of the structure's list, and are given only where an element's atoms differ by 0.05 e or more.", "A Bader charge is not an oxidation state: in a salt it's usually smaller, and in an alloy it also counts how the atoms share the space.", "Our own script averages the atoms' charges, and gives any maximum of the density on a bond between two like atoms of a non-metal or metalloid to those atoms.", "The remaining notes are on the crystal's structure and ground state.", "r²SCAN can choose the wrong magnetic order, or give one to a crystal that really has none."], "caution": "The crystal's structure or ground state is in some doubt; see the notes after the results.", "values": {"mean_charges_e": {"Gd": 1.96, "Ni": 0.81, "Al": 2.36, "S": -1.29}, "charges_of_unlike_sites_e": {"S1": -1.41, "S2": -1.4, "S3": -1.15}, "mean_basin_volumes_Å3": {"Gd": 16.5, "Ni": 10.4, "Al": 4.9, "S": 26.3}}, "structure": {"cell": {"a": 9.657, "c": 6.162}, "sites": [["Gd", "6c", 0.1553, 0.3765, 0], ["Ni", "2a", 0, 0, 0.3317], ["Al", "2b", "1/3", "2/3", 0.4248], ["S", "2b", "1/3", "2/3", 0.7862], ["S", "6c", 0.0912, 0.5686, 0.274], ["S", "6c", 0.0988, 0.2296, 0.5916]], "relaxed_in": "r²SCAN", "starting_structure": "a calculated one from the Open Quantum Materials Database"}, "ground_state": {"method": "r²SCAN", "program": "our DFT code", "energy_above_hull_meV_per_atom": 0, "magnetic_order": "antiferromagnetic"}, "notes_on_the_results": {"notes": ["The remaining notes are on the crystal's structure and ground state.", "Without a U, the gap in r²SCAN of a compound with moments on an open d shell can be several times too narrow."]}, "run_times": {"this_property": ["Our DFT code, r²SCAN single point with Bader charges (48 atoms, 48 k-points, spin-polarised): 8.7 min on 16 vCPUs (AMD EPYC)."]}}